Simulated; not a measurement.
{"formula": "Ge0.622Mg0.378Te", "space_group": "R3m", "property": "random alloy", "of": {"alloy": "Ge1-xMgxTe", "x": 0.378}, "method": {"name": "r²SCAN+rVV10 on a special quasirandom cell of 90 atoms, at 0 K and without the entropy of mixing; the gap is HSE06's without spin–orbit coupling, self-consistent on one k-point, plus what a dense mesh adds in the end members, and with degenerate band edges averaged", "program": "Our DFT code, and icet 4.0 for the arrangement", "known_error": "In our tests on seven alloys with a gap and no moments, whose interaction parameters were between 0 and 0.25 eV, those lay 0.03 eV from measured or fitted values on average, usually above."}, "notes": ["The distances are means over each shared site's 6 nearest atoms.", "The formation energy is relative to diamond Ge, hcp Mg and trigonal Te."], "values": {"band_gap_eV": null, "end_members_gaps_in_this_structure_eV": {"GeTe": 0.72, "MgTe": 1.08}, "mixing_energy_meV_per_atom": 28.6, "interaction_parameter_eV_per_shared_site": 0.243, "formation_energy_eV_per_atom": -0.375, "density_g_per_cm3": 5.68, "volume_Å3_per_atom": 26.59, "volume_above_vegards_law_percent": -0.5, "mean_nearest_neighbour_distances_Å": {"Ge–Te": 3.0, "Mg–Te": 2.98}}, "structure": {"cell": {"a": 4.202, "c": 10.432}, "sites": [[{"Ge": 0.622, "Mg": 0.378}, "3a", 0, 0, 0], ["Te", "3a", 0, 0, 0.485]], "relaxed_in": "r²SCAN+rVV10", "starting_structure": "one between the relaxed GeTe and MgTe, both begun in the structure of GeTe, which is a calculated one from the Materials Project"}, "ground_state": {"method": "r²SCAN+rVV10", "program": "our DFT code", "energy_above_hull_meV_per_atom": 57}, "repeats": [{"of": "a random alloy's supercell", "report": ["Where the record gives no value, any figure that this repeat has for it isn't a value either.", "VASP and our DFT code each calculated the alloy's cell and its end members' again in r²SCAN+rVV10, with the atoms held. The cell had fewer k-points than for its values, whose error the two codes share.", "VASP's mixing energy is 0.6 meV per atom lower, and its forces on the cell differ by up to 0.02 eV/Å.", "On those k-points the cell's gap is 1.07 eV in VASP, and 1.08 in our DFT code. HSE06 wasn't repeated."], "run_times": {"this_calculation": ["Our DFT code, r²SCAN+rVV10 single point with band energies (90 atoms, 1 k-point, bands at 2 k-points): 41 s on 16 vCPUs (Intel Xeon).", "Our DFT code, r²SCAN+rVV10 single point with band energies (2 atoms, 9×9×9 k-mesh, bands at 2 k-points): 6 s on 4 vCPUs (Intel Xeon).", "Our DFT code, r²SCAN+rVV10 single point with band energies (2 atoms, 9×9×9 k-mesh, bands at 2 k-points): 7 s on 4 vCPUs (AMD EPYC)."]}}], "notes_on_the_results": {"notes": ["Its gap in HSE06 has no value. Taken as they stand, this cell's levels give 1.26 eV, but that is 0.4 eV above the line between the end members' gaps, and so small a cell probably lacks the clusters that would narrow it.", "Among measured and predicted phases the hull is of GeTe (R-3m) and MgTe (P6_3mc), and lies 28 meV per atom below the end members in this structure, from which the mixing energy is taken.", "The structure is the supercell's average, in GeTe's symmetry, and the atoms lie up to 0.12 Å from its sites. A learned potential took the relaxation's first steps, and DFT finished it."]}, "run_times": {"this_property": ["Our DFT code, r²SCAN+rVV10 single point, 2 runs (2 atoms): 4 s (196 k-points, spin-polarised) and 5 s (6×6×6 k-mesh) on 4 vCPUs (Intel Xeon).", "Our DFT code, r²SCAN+rVV10 relaxation, 2 runs (2 atoms): 7 s (7×7×7 k-mesh, 8 steps) and 7 s (9×9×9 k-mesh, 6 steps) on 4 vCPUs (Intel Xeon 6975P-C).", "Our DFT code, r²SCAN+rVV10 single point with band energies, 3 runs (2 atoms, 432 k-points): from 7 s (bands at 11 k-points) to 11 s (bands at 249 k-points) on 4 vCPUs, summing to 26 s.", "Our DFT code, r²SCAN+rVV10+SOC single point with band energies (2 atoms, 6×6×6 k-mesh, bands at 10 k-points): 8 s on 4 vCPUs (Intel Xeon Platinum 8259CL).", "The learned potential PET-MAD, first guess at the structure, which DFT may not use (2 atoms): 12 s on 4 vCPUs (AMD EPYC).", "Our DFT code, r²SCAN+rVV10 single point, 4 runs (2 atoms): from 5 s (6×6×6 k-mesh, spin-polarised) to 7 s (360 k-points) on 4 vCPUs (Intel Xeon), summing to 23 s.", "Our DFT code, r²SCAN+rVV10 relaxation, 5 runs (2 atoms): from 4 s (7×7×7 k-mesh, 2 steps) to 7 s (9×9×9 k-mesh, 4 steps) on 4 vCPUs (Intel Xeon), summing to 26 s.", "Our DFT code, r²SCAN+rVV10 relaxation (90 atoms, 2×2×2 k-mesh, 5 steps): 2.7 min on 16 vCPUs (Intel Xeon).", "Our DFT code, r²SCAN+rVV10 single point with band energies, 4 runs (2 atoms): from 3 s (6×6×6 k-mesh, bands at 20 k-points) to 5 s (6×6×6 k-mesh, bands at 112 k-points) on 4 vCPUs (Intel Xeon), summing to 15 s.", "Our DFT code, r²SCAN+rVV10 single point with band energies (90 atoms, 1 k-point, bands at 13 k-points): 2.3 min on 16 vCPUs (Intel Xeon).", "The learned potential PET-MAD, relaxations of the shaken end members, with the choice of their supercell (90 atoms): 35 s on 4 vCPUs (Intel Xeon).", "Our DFT code, HSE06 single point with band energies, 4 runs (2 atoms, bands at 8 k-points): from 5 s (45 k-points) to 18 s (7×7×7 k-mesh) on 16 vCPUs, summing to 36 s.", "icet and the learned potential PET-MAD, search for a special quasirandom structure, and its relaxation to start DFT from (90 atoms): 44 s on 4 vCPUs (Intel Xeon).", "Our DFT code, r²SCAN+rVV10+SOC single point with band energies, 2 runs (2 atoms, 45 k-points, bands at 8 k-points): 5 to 6 s each on 4 vCPUs (Intel Xeon).", "Our DFT code, r²SCAN+rVV10+SOC single point with band energies (90 atoms, 1 k-point, bands at 2 k-points): 3.7 min on 16 vCPUs (Intel Xeon).", "Our DFT code, HSE06 single point with unfolded bands (90 atoms, 1 k-point, bands at 5 k-points): 46 min on 32 vCPUs (Intel Xeon).", "Together these used 27 vCPU-hours.", "Of these, the runs added for a random alloy's supercell (methods run: r²SCAN+rVV10, a learned potential, HSE06, r²SCAN+rVV10+SOC) used 27 vCPU-hours.", "A calculation may also rest on runs that weren't added for it.", "Its runs, timed or not, include those on its pure end members."]}}